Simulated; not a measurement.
{"formula": "RuO2", "space_group": "P2_1/c", "property": "infrared spectrum", "method": {"name": "PBEsol+U (U = 3.5 eV on Ru), from the harmonic vibrations at Γ and the Born charges", "program": "dft", "known_error": "In our tests of r²SCAN on 200 measured infrared and Raman lines of 41 crystals, half of the frequencies were within 1.6% and nine in ten within 7%, soft ones worst, but no intensity was compared with a measurement; none of those tests was on a magnet or was in PBEsol+U."}, "notes": ["By symmetry, the optical modes are 9Ag + 9Bg, seen in Raman spectra alone; and 8Au + 7Bu, seen in infrared spectra alone.", "Only a few kinds of bond are examined in naming a mode's motion, so it may also stretch others.", "The lines are at their harmonic, transverse frequencies. Stability away from Γ wasn't calculated. Intensities are areas, averaged over directions and for a mole of the formula as it's written. A relative one has the largest as 100, and is null where symmetry forbids the line. Brackets give the direction of the field that is absorbed. Only the main shares of the kinetic energy are given.", "HSE06, or a U, can also open a gap in a crystal that is really a metal, and an insulator's response then doesn't apply to it.", "The remaining notes are on the crystal's structure and ground state.", "Without a U, r²SCAN can turn an insulating oxide or halide with moments into a metal.", "r²SCAN can give a metal moments that are too large, or that the real one lacks, and can choose the wrong order."], "caution": "Some of these results are doubtful; see the notes after them.", "values": {"infrared_active_lines": 15, "strongest_line_cm-1": null}, "structure": {"cell": {"a": 4.921, "b": 4.493, "c": 5.547, "beta": 95.49}, "sites": [["Ru", "4e", 0.2349, 0.0057, 0.1266], ["O", "4e", 0.085, 0.7257, 0.8793], ["O", "4e", 0.4154, 0.2174, 0.8696]], "relaxed_in": "r²SCAN", "starting_structure": "a calculated one from the Open Quantum Materials Database"}, "ground_state": {"method": "r²SCAN", "program": "dft", "energy_above_hull_meV_per_atom": 42, "magnetic_order": "antiferromagnetic"}, "notes_on_the_results": {"notes": ["In r²SCAN the gap is under 0.3 eV, so the crystal was relaxed again in PBEsol+U, with a U of 3.5 eV on Ru. These results are for that crystal, and the structure that is given is the one from which it began. The new cell is the same size, and its gap on the k-mesh is 0.31 eV. In PBEsol+U the gap is only 0.27 eV, under the 0.3 eV that we ask of an infrared spectrum. So the spectrum's numbers are only as calculated, and none but the number of lines counts as a value.", "The second strongest line, at 583 cm⁻¹, is 83% as strong as the strongest, so a small error could make them change places.", "The Born charges, as means over directions and each element's atoms, are 4.84 for Ru and −2.42 for O. A line's dipole needn't follow from the mean Born charges, since their principal values run from 2.98 to 6.41 for Ru and from −5.12 to −0.32 for O.", "The crystal has no gap in r²SCAN, and a separate run found one of 0.93 eV in HSE06.", "The remaining notes are on the crystal's structure and ground state.", "The crystal lies 42 meV per atom above another structure of this formula, a measured one (COD 9007541) in space group P4_2/mnm.", "The ground state leaves out spin–orbit coupling, which is strong on Ru, and can change or remove the moments, and with them the order and any gap."]}, "run_times": {"this_property": ["PBEsol+U single point, 11 runs (12 atoms, spin-polarised): from 7 s (48 k-points, light settings) to 46 s (320 k-points) on 4 vCPUs (Intel Xeon), summing to 2.9 min.", "PBEsol+U single point (12 atoms, 384 k-points, spin-polarised): 16 s on 16 vCPUs (Intel Xeon).", "PBEsol+U search for the lowest filling of the orbitals, 2 runs (12 atoms, 24 k-points, spin-polarised, light settings): 10 to 47 s each on 4 vCPUs (Intel Xeon).", "PBEsol+U relaxation (12 atoms, 160 k-points, spin-polarised, 9 steps): 25 s on 16 vCPUs (Intel Xeon).", "PBEsol+U single point with band energies, 2 runs (12 atoms, 320 k-points, spin-polarised): 22 s (bands at 289 k-points) and 29 s (bands at 38 k-points) on 16 vCPUs.", "PBEsol+U DFPT Γ-point phonons, permittivity and Born charges with their ground state (12 atoms, 320 k-points, further k-points of its own for the field's response, spin-polarised): 5.2 min on 16 vCPUs (Intel Xeon).", "Together these used 2.1 vCPU-hours."]}}